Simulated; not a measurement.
{"formula": "Rb2LiNbCl6", "space_group": "C2/m", "property": "electric field gradients and quadrupole couplings", "method": {"name": "r²SCAN+rVV10", "program": "dft", "known_error": "In our tests on 74 crystals, none a known magnet or with a U, 83 quadrupole couplings lay typically 10% from the measured ones, but small ones can be far off, and in four salts with nearly degenerate d orbitals Fe's Mössbauer splittings were mostly 1.6 to 3 times too large."}, "notes": ["The gradients are for atoms at rest. Vzz is the tensor's principal value of largest size. A coupling is the size of eQVzz/h, for the isotope's tabulated quadrupole moment Q (Stone, IAEA, INDC(NDS)-0833, 2021). A site's number counts its element's sites in the structure's order.", "The gradients are those of the magnetic state, whose order, uneven filling of the orbitals or slight distortion can give a site a gradient or an asymmetry that the structure's symmetry forbids. Where it makes a site's atoms differ, the largest is given. An NQR line leaves out the hyperfine field of that order, which would split it.", "The remaining notes are on the crystal's structure and ground state.", "Without a U, the gap in r²SCAN+rVV10 of a compound with moments on an open d shell can be several times too narrow.", "r²SCAN+rVV10 can choose the wrong magnetic order, or give one to a crystal that really has none."], "caution": "Some of these results are doubtful; see the notes after them.", "structure": {"cell": {"a": 12.253, "b": 7.032, "c": 12.441, "beta": 108.63}, "sites": [["Rb", "4i", 0.1234, 0, 0.3801], ["Rb", "4i", 0.2967, 0, 0.8699], ["Li", "4i", 0.4101, 0, 0.238], ["Nb", "2a", 0, 0, 0], ["Nb", "2d", 0, 0.5, 0.5], ["Cl", "4i", 0.1972, 0, 0.1393], ["Cl", "4i", 0.3825, 0, 0.6323], ["Cl", "8j", 0.0578, 0.2477, 0.8864], ["Cl", "8j", 0.1244, 0.2533, 0.6207]], "relaxed_in": "r²SCAN+rVV10", "starting_structure": "a calculated one from the Alexandria database"}, "values": {"sites": {"Rb1": {"Vzz_1e21_V_per_m2": 1.23, "asymmetry": 0.37, "isotope": "87Rb", "quadrupole_coupling_size_MHz": 3.96, "highest_NQR_line_MHz": 2.02}, "Rb2": {"Vzz_1e21_V_per_m2": 0.73, "asymmetry": 0.64, "isotope": "87Rb", "quadrupole_coupling_size_MHz": 2.37, "highest_NQR_line_MHz": 1.26}, "Li": {"Vzz_1e21_V_per_m2": 0.017, "asymmetry": 0.89, "isotope": "7Li", "quadrupole_coupling_size_MHz": 0.017, "highest_NQR_line_MHz": 0.009}, "Nb1": {"Vzz_1e21_V_per_m2": 12.3, "asymmetry": 0.02, "isotope": "93Nb", "quadrupole_coupling_size_MHz": 95.0, "highest_NQR_line_MHz": 15.8}, "Nb2": {"Vzz_1e21_V_per_m2": -11.5, "asymmetry": 0.8, "isotope": "93Nb", "quadrupole_coupling_size_MHz": 89.0, "highest_NQR_line_MHz": 14.0}, "Cl1": {"Vzz_1e21_V_per_m2": 7.92, "asymmetry": 0.31, "Vzz_axis": "along its bonds to Li and Nb", "isotope": "35Cl", "quadrupole_coupling_size_MHz": 15.6, "highest_NQR_line_MHz": 7.95}, "Cl2": {"Vzz_1e21_V_per_m2": 6.92, "asymmetry": 0.43, "Vzz_axis": "towards a neighbouring Nb", "isotope": "35Cl", "quadrupole_coupling_size_MHz": 13.7, "highest_NQR_line_MHz": 7.04}, "Cl3": {"Vzz_1e21_V_per_m2": 7.95, "asymmetry": 0.31, "Vzz_axis": "along its bonds to Li and Nb", "isotope": "35Cl", "quadrupole_coupling_size_MHz": 15.7, "highest_NQR_line_MHz": 7.98}, "Cl4": {"Vzz_1e21_V_per_m2": 6.19, "asymmetry": 0.33, "Vzz_axis": "towards a neighbouring Nb", "isotope": "35Cl", "quadrupole_coupling_size_MHz": 12.2, "highest_NQR_line_MHz": 6.22}}}, "ground_state": {"method": "r²SCAN+rVV10", "program": "dft", "energy_above_hull_meV_per_atom": 21, "magnetic_order": "antiferromagnetic", "kind_of_order_is_decided_in_this_method": false}, "notes_on_the_results": {"notes": ["By Löwdin's projections, Cl1's p orbital along the axis of Vzz holds 1.77 electrons, and the two across it 1.91 each on average; Cl2's p orbital along the axis of Vzz holds 1.77 electrons, and the two across it 1.91 each on average; Cl3's p orbital along the axis of Vzz holds 1.77 electrons, and the two across it 1.92 each on average. These counts move charge from anions to cations, so they compare only between sites with like neighbours, and to about 0.03 electron. In our tests an imbalance of under 0.2 electron followed the gradient poorly.", "Where the asymmetry is near 1, Vzz's sign and axis say little.", "The remaining notes are on the crystal's structure and ground state.", "The crystal's relaxation began in space group R-3m with 20 atoms in the primitive cell, and didn't keep that symmetry.", "The magnetic order is undecided, since the lowest states are too close to rank with confidence."]}, "run_times": {"this_property": ["r²SCAN+rVV10 single point with electric field gradients (40 atoms, 48 k-points, spin-polarised): 2.3 min on 16 vCPUs (Intel Xeon).", "r²SCAN+rVV10 single point (40 atoms, 48 k-points, spin-polarised): 2.8 min on 16 vCPUs (Intel Xeon).", "Together these used 81 vCPU-minutes."]}}